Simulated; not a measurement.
{"formula": "AgHfGeO5", "space_group": "C2/c", "property": "electric field gradients and quadrupole couplings", "method": {"name": "r²SCAN", "program": "dft", "known_error": "In our tests on 74 crystals, none a known magnet or with a U, 83 quadrupole couplings lay typically 10% from the measured ones, but small ones can be far off, and in four salts with nearly degenerate d orbitals Fe's Mössbauer splittings were mostly 1.6 to 3 times too large."}, "notes": ["The gradients are for atoms at rest. Vzz is the tensor's principal value of largest size. A coupling is the size of eQVzz/h, for the isotope's tabulated quadrupole moment Q (Stone, IAEA, INDC(NDS)-0833, 2021). A site's number counts its element's sites in the structure's order.", "Spin–orbit coupling is left out, which can move the gradients at and beside Hf. In our tests it moved some heavy elements' by next to nothing, and Bi's in Bi₂Se₃ by over half.", "The gradients are those of the magnetic state, whose order, uneven filling of the orbitals or slight distortion can give a site a gradient or an asymmetry that the structure's symmetry forbids. Where it makes a site's atoms differ, the largest is given. An NQR line leaves out the hyperfine field of that order, which would split it.", "The remaining notes are on the crystal's structure and ground state.", "r²SCAN can choose the wrong magnetic order, or give one to a crystal that really has none."], "caution": "Some of these results are doubtful; see the notes after them.", "structure": {"cell": {"a": 6.477, "b": 9.158, "c": 7.646, "beta": 113.1}, "sites": [["Ag", "4e", 0, 0.3193, 0.25], ["Hf", "4a", 0, 0, 0], ["Ge", "4e", 0, 0.6877, 0.25], ["O", "4e", 0, 0.0873, 0.25], ["O", "8f", 0.1389, 0.1931, 0.6484], ["O", "8f", 0.1788, 0.4238, 0.9279]], "relaxed_in": "r²SCAN", "starting_structure": "a calculated one from the Alexandria database"}, "values": {"sites": {"Ag": {"Vzz_1e21_V_per_m2": -5.98, "asymmetry": 0.98}, "Hf": {"Vzz_1e21_V_per_m2": 13.2, "asymmetry": 0.98, "isotope": "177Hf", "quadrupole_coupling_size_MHz": 1073, "highest_NQR_line_MHz": 206}, "Ge": {"Vzz_1e21_V_per_m2": 5.06, "asymmetry": 0.28, "isotope": "73Ge", "quadrupole_coupling_size_MHz": 24.0, "highest_NQR_line_MHz": 3.97}, "O1": {"Vzz_1e21_V_per_m2": 9.69, "asymmetry": 0.36, "Vzz_axis": "along b (towards a neighbouring Ag)", "isotope": "17O", "quadrupole_coupling_size_MHz": 6.0, "highest_NQR_line_MHz": 1.76}, "O2": {"Vzz_1e21_V_per_m2": 8.73, "asymmetry": 0.91, "Vzz_axis": "at 16° to its shortest bond (to Ge)", "isotope": "17O", "quadrupole_coupling_size_MHz": 5.4, "highest_NQR_line_MHz": 1.45}, "O3": {"Vzz_1e21_V_per_m2": 8.36, "asymmetry": 0.4, "Vzz_axis": "towards a neighbouring Ge", "isotope": "17O", "quadrupole_coupling_size_MHz": 5.17, "highest_NQR_line_MHz": 1.51}}}, "ground_state": {"method": "r²SCAN", "program": "dft", "energy_above_hull_meV_per_atom": 91, "magnetic_order": "antiferromagnetic"}, "notes_on_the_results": {"notes": ["By Löwdin's projections, O1's p orbital along the axis of Vzz holds 1.51 electrons, and the two across it 1.74 each on average; O2's p orbital along the axis of Vzz holds 1.56 electrons, and the two across it 1.75 each on average; O3's p orbital along the axis of Vzz holds 1.55 electrons, and the two across it 1.76 each on average. These counts move charge from anions to cations, so they compare only between sites with like neighbours, and to about 0.03 electron. In our tests such counts followed large changes of a gradient, but not always those of about 10%.", "Where the asymmetry is near 1, Vzz's sign and axis say little.", "The remaining notes are on the crystal's structure and ground state.", "Without a U, the gap in r²SCAN of a compound with moments on an open d shell can be several times too narrow."]}, "run_times": {"this_property": ["r²SCAN single point with electric field gradients (32 atoms, 96 k-points, spin-polarised): 77 s on 16 vCPUs (AMD EPYC).", "r²SCAN single point (32 atoms, 96 k-points, spin-polarised): 2.4 min on 16 vCPUs (AMD EPYC).", "Together these used 58 vCPU-minutes."]}}